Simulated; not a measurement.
{"material": "amorphous Ge₂₇In₁₉Te₅₄", "family": "selector and phase-change alloys", "design": {"base": "Te", "second": "In", "second_percent": 19, "third": "Ge", "third_percent": 27, "fourth": null, "fourth_percent": 0}, "nominal_atomic_percent": {"Ge": 27.0, "In": 19.0, "Te": 54.0}, "method": "One cell of this glass, which learned potentials quenched from the melt and DFT then relaxed. One cell's values scatter about the glass's. The melts were cooled under a load, which was chosen to bring six trial glasses near their measured densities. So fast a quench leaves more disorder than a real glass has, and the composition may really crystallise or unmix. VASP then calculated the cells in r²SCAN+rVV10 at one k-point, without spin. A cell counts as relaxed if no force is over 0.15 eV/Å. A learned potential proposes how the ions follow a strain or a field, and directions in which it slides are pinned. That can leave one cell's modulus a fifth too high. The moduli are Voigt's averages, an upper bound. Neighbours are counted within 0.4 Å of the sum of their covalent radii but not across four-membered rings, and their means are over the atoms. The mean bond length averages each kind of bond's median. The formation energy is from the elements' crystals and molecules, whose runs had their own cutoff and k-meshes, with no correction. The electrons' responses are plain r²SCAN's. The spectrum is of independent electrons on a finer mesh, with the empty bands raised by HSE06's shift. Tauc's line is fitted where α is 100,000 to 400,000 per cm. The index is at 1550 nm, from that spectrum alone. The index leaves out the defects' absorption, below the Tauc gap or under 0.25 eV in r²SCAN. A nearly gapless cell's index can be a fifth from the others'.", "check_against_measurements": {"summary": "Against measurements on chalcogenide films and glasses, this method's mean error, and its root-mean-square error in a change, were: density 3% low and 4% (32 cases, and 1 with no value); Young's modulus 14% low and 20% (32 cases); index 7% high and 11% (18 cases); dielectric constant κ 4% high and 24% (8 cases, and 2 with no value); Tauc gap 22% low and 29% (27 cases). Over amorphous materials of all sorts, they were 1% high and 2% for 50 bond lengths, and 1% high and 13% for 53 coordination numbers. Between like materials the Tauc gap did no better than predicting no change. There were too few cases to judge dielectric constant κ. No formation energy or thermal conductivity was compared.", "properties": {"density": {"bar": "met", "least_change_taken_as_resolved": "10%"}, "Young's modulus": {"bar": "missed, with an error in a change of 20%, against a bar of 13% and 44% for predicting no change", "least_change_taken_as_resolved": "22%"}, "refractive index": {"bar": "missed, with an error in a change of 11%, against a bar of 3.5% and 22% for predicting no change", "least_change_taken_as_resolved": "13%"}, "mean bond length": {"bar": "missed, with an error in a change of 2.7% among films, against a bar of 2% and 22% for predicting no change", "least_change_taken_as_resolved": "4%"}, "mean coordination number": {"bar": "missed, with an error in a change of 13% (15% among films), against a bar of 10% and 69% for predicting no change", "least_change_taken_as_resolved": "17%"}}, "failed": {"Tauc gap, between like materials": "an error in a change of 29%, against a bar of 9% and 24% for predicting no change"}}, "atoms_in_the_cell": {"Ge": 26, "In": 18, "Te": 52}, "density_g_per_cm3": 5.6, "youngs_modulus_gpa": 27.957, "mean_coordination": 3.104, "mean_bond_length_angstrom": 2.779, "formation_energy_ev_per_atom": -0.097, "bulk_modulus_gpa": 20.926, "shear_modulus_gpa": 10.943, "failures": [], "structure_from_the_learned_potential": {"cubic_cell_side_angstrom": 14.532, "positions_angstrom": {"Ge": [[13.355, 6.654, 12.79], [14.327, 2.515, 8.548], [8.75, 10.912, 6.573], [7.173, 3.604, 12.219], [11.059, 9.683, 3.209], [1.198, 1.853, 4.568], [7.891, 9.78, 10.657], [6.944, 14.136, 4.96], [7.124, 4.594, 6.373], [11.842, 5.915, 0.159], [8.443, 12.964, 13.38], [5.194, 3.784, 0.831], [12.228, 7.496, 2.058], [9.861, 0.072, 6.284], [7.243, 11.105, 2.902], [0.684, 4.317, 1.164], [11.243, 10.659, 7.071], [11.356, 14.488, 9.599], [13.411, 7.837, 10.486], [3.096, 12.031, 14.51], [8.865, 12.081, 10.975], [4.529, 3.252, 8.962], [1.079, 8.956, 10.374], [3.694, 1.258, 13.32], [1.203, 5.831, 7.604], [3.703, 1.248, 7.552]], "In": [[9.485, 3.795, 8.661], [0.791, 13.341, 11.02], [1.586, 5.706, 4.769], [13.422, 12.704, 4.335], [2.965, 7.879, 14.212], [10.65, 9.329, 13.042], [4.907, 7.527, 9.011], [11.97, 3.476, 3.165], [8.783, 6.447, 2.553], [12.041, 9.917, 9.464], [9.935, 1.234, 11.503], [6.174, 14.437, 13.75], [9.039, 1.129, 1.503], [0.701, 9.876, 3.055], [0.572, 14.471, 0.827], [3.423, 13.031, 4.351], [5.38, 6.937, 3.448], [13.191, 4.257, 11.034]], "Te": [[13.649, 0.69, 3.05], [3.289, 8.039, 4.794], [7.07, 1.09, 11.253], [9.404, 6.764, 14.283], [11.393, 1.966, 7.656], [3.16, 9.361, 11.826], [3.24, 14.056, 1.717], [6.778, 14.157, 2.099], [1.289, 11.49, 5.335], [10.619, 14.428, 14.031], [0.251, 7.133, 2.557], [12.902, 11.274, 1.997], [2.794, 3.93, 2.859], [1.956, 4.156, 9.545], [4.961, 12.097, 12.758], [8.774, 10.702, 0.128], [13.931, 3.752, 5.262], [4.375, 3.712, 12.724], [2.261, 8.236, 8.116], [8.517, 13.051, 8.435], [3.248, 9.98, 1.634], [1.114, 2.177, 13.829], [11.451, 11.847, 11.43], [9.803, 1.941, 4.06], [9.466, 12.099, 4.154], [13.204, 6.181, 8.408], [1.114, 0.52, 7.248], [4.564, 13.702, 8.924], [0.51, 11.275, 9.205], [5.355, 6.542, 0.637], [6.105, 6.406, 11.235], [6.629, 8.706, 12.68], [9.868, 8.064, 10.518], [2.981, 0.597, 10.738], [4.682, 5.251, 7.108], [7.32, 2.266, 7.544], [4.544, 1.078, 5.047], [5.719, 11.696, 5.248], [8.89, 6.182, 7.363], [6.859, 4.478, 3.738], [1.28, 5.785, 13.361], [0.546, 12.237, 13.625], [13.359, 9.077, 13.78], [12.252, 13.125, 6.806], [7.643, 8.539, 4.088], [13.565, 1.026, 10.832], [6.354, 9.883, 8.584], [7.964, 3.459, 0.289], [10.118, 4.092, 11.368], [11.998, 3.325, 0.349], [11.122, 6.017, 4.017], [12.542, 9.14, 5.42]]}}, "structure_relaxed_by_dft": {"cubic_cell_side_angstrom": 14.644, "positions_angstrom": {"Ge": [[13.51, 6.783, 12.982], [14.362, 2.66, 8.797], [8.811, 10.825, 6.493], [6.929, 3.427, 11.579], [11.254, 9.676, 3.176], [1.206, 1.99, 4.738], [7.979, 9.85, 10.531], [7.37, 13.839, 4.703], [7.132, 4.471, 6.324], [11.976, 6.002, 0.196], [8.407, 12.924, 14.016], [4.953, 3.982, 0.549], [12.354, 7.559, 2.129], [10.119, 14.494, 6.369], [7.235, 10.783, 2.774], [0.806, 4.583, 1.311], [11.294, 10.601, 7.099], [11.608, 14.587, 9.698], [13.554, 7.972, 10.693], [3.36, 12.306, 0.294], [8.661, 12.293, 10.861], [4.536, 3.207, 9.099], [1.113, 9.16, 10.531], [3.457, 1.533, 13.303], [1.213, 5.92, 7.756], [3.716, 1.255, 7.603]], "In": [[9.512, 3.633, 8.655], [0.979, 13.507, 11.269], [1.492, 5.893, 4.887], [13.446, 12.642, 4.469], [3.115, 8.166, 14.158], [10.708, 9.438, 12.995], [4.975, 7.43, 8.962], [12.099, 3.483, 3.265], [8.844, 6.432, 2.549], [12.032, 9.926, 9.56], [9.911, 1.04, 11.56], [5.884, 0.541, 14.032], [9.312, 1.46, 1.305], [0.835, 10.117, 2.99], [0.876, 0.09, 1.226], [3.574, 13.301, 5.256], [5.144, 6.674, 3.38], [13.163, 4.4, 11.151]], "Te": [[13.768, 0.653, 3.329], [3.366, 8.095, 4.953], [7.001, 0.714, 11.253], [9.473, 6.634, 14.409], [11.535, 1.879, 7.665], [3.115, 9.928, 11.961], [3.461, 14.137, 2.177], [7.269, 14.082, 1.734], [1.319, 11.556, 5.388], [10.787, 14.536, 14.14], [0.281, 7.347, 2.615], [13.027, 11.349, 1.958], [2.91, 4.243, 2.977], [1.976, 4.224, 9.698], [5.349, 12.361, 13.351], [9.04, 10.51, 0.312], [13.99, 3.943, 5.393], [4.268, 3.901, 12.543], [2.285, 8.32, 8.308], [8.462, 13.061, 8.136], [3.419, 10.071, 1.705], [1.059, 2.32, 14.19], [11.256, 11.92, 11.436], [9.841, 2.008, 3.977], [9.42, 12.096, 4.052], [13.319, 6.352, 8.585], [1.043, 0.821, 7.316], [4.267, 13.404, 8.11], [0.276, 11.436, 9.465], [5.416, 6.707, 0.526], [5.953, 6.611, 11.435], [6.784, 8.919, 12.704], [9.918, 8.008, 10.576], [3.359, 0.281, 10.975], [4.661, 5.149, 7.116], [7.362, 2.139, 7.48], [4.44, 1.406, 5.048], [5.842, 11.621, 5.034], [8.909, 6.041, 7.339], [6.948, 4.395, 3.641], [1.358, 5.984, 13.561], [0.834, 12.542, 14.011], [13.41, 9.282, 13.83], [12.4, 13.067, 7.051], [7.537, 8.392, 4.08], [13.727, 1.044, 11.021], [6.437, 9.748, 8.442], [7.511, 3.186, 14.393], [10.125, 3.981, 11.371], [12.156, 3.406, 0.426], [11.197, 6.073, 4.037], [12.794, 9.273, 5.416]]}}, "run_times": ["melt and quench on a learned NEP in LAMMPS, and an anneal on PET-MAD-S 1.6, 6 runs (96 to 104 atoms): 1,259 to 1,650 s each on 4 vCPUs (AMD EPYC).", "r²SCAN+rVV10 relaxation in VASP, 6 runs (96 to 104 atoms): 825 to 2,015 s each on 16 vCPUs (AMD EPYC, Intel Xeon).", "r²SCAN response to a field in VASP, 3 runs (96 to 104 atoms): 1,168 to 2,622 s each on 16 vCPUs (AMD EPYC, Intel Xeon).", "r²SCAN+rVV10 force constants in VASP, 3 runs (96 to 104 atoms): 840 to 926 s each on 16 vCPUs (AMD EPYC).", "r²SCAN+rVV10 elastic constants in VASP, 6 runs (96 to 104 atoms): 775 to 2,302 s each on 16 vCPUs (AMD EPYC, Intel Xeon).", "HSE06 levels in VASP, 4 runs (96 to 104 atoms): 204 to 273 s each on 16 vCPUs (AMD EPYC, Intel Xeon).", "r²SCAN optical spectrum in VASP, 4 runs (96 to 104 atoms): 396 to 1,049 s each on 16 vCPUs (AMD EPYC, Intel Xeon).", "r²SCAN response to a field in VASP, with no result: 136 s on 16 vCPUs (AMD EPYC)."]}